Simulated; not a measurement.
{"formula": "Ca2BiF", "space_group": "P2_1/c", "property": "point defect", "of": {"defect": "Sm on Ca's site", "site": ["Ca", "4e", 0.3574, 0.5064, 0.2185]}, "method": {"name": "r²SCAN+rVV10 supercell at one k-point, searched from several starting structures in PBEsol, corrected for its size, and set against HSE06's band edges, with the 4f electrons of Sm held in the core, as many as Sm³⁺ has", "program": "VASP 6.6.1, with our DFT code for the band edges and the permittivity, and pydefect 0.10.1 for the correction", "known_error": "This sort of defect wasn't checked systematically, but donors' levels deeper than 0.1 eV were 0.4 eV from measured ones on average, and anion vacancies' 0.6 eV; any level at which the 4f shell of Sm gains or loses an electron is missing, and so is any charge that needs one; formation energies were 0.5 eV off for Schottky and Frenkel pairs, nearly all in halides, and a like calculation of neutral oxygen vacancies was 0.8 eV off."}, "notes": ["Charges from +1 to −3 were calculated, in a supercell of 48 atoms whose images lie 9.7 Å apart. There, at one mean-value k-point, away from Γ, VASP relaxed 17 defect structures with PBEsol, and then, with r²SCAN+rVV10, the best at each charge that the defect held. A relaxation stops, often at its first step in the second functional, once it is predicted to gain under 4 meV more in the first or 8 meV in the second, and that gain is counted. One that runs out of steps may have up to 50 meV left. The size correction (after Kumagai and Oba) uses a static permittivity of 13 to 29 by axis. Of two sites it is on the one that is lowest at a charge of +1, by 0.31 eV in PBEsol. Its other charges were started only there, and on another site its levels may differ.", "The 4f electrons of Sm are held in the core, so any band edge, level or trapping that they would bring is left out.", "The remaining notes are on the crystal's structure and ground state.", "Without spin–orbit coupling, the gap in r²SCAN+rVV10 of a compound of Pb, Bi or Po can be far wider than the real one, as it is in PbTe and Bi₂Te₃.", "With spin–orbit coupling a gap in r²SCAN+rVV10 is usually too narrow, so it needn't be nearer the real one than the gap without."], "caution": "Some of these results are doubtful; see the notes after them.", "structure": {"cell": {"a": 9.001, "b": 6.67, "c": 7.064, "beta": 101.91}, "sites": [["Ca", "4e", 0.0428, 0.2398, 0.3807], ["Ca", "4e", 0.3574, 0.5064, 0.2185], ["Bi", "4e", 0.2821, 0.5113, 0.688], ["F", "4e", 0.0993, 0.0449, 0.6561]], "relaxed_in": "r²SCAN+rVV10", "starting_structure": "a calculated one from the Alexandria database"}, "values": {"host_band_gap_eV": 1.56, "stable_charges": [1, 0], "transition_levels": [{"charges": "+1/0", "above_valence_band_eV": 1.44, "below_conduction_band_eV": 0.12}], "formation_energy_with_fermi_level_at_valence_band_top_eV": {"+1": -0.43, "0": 1.01, "-1": 2.59, "-2": 4.53}, "formation_energy_with_fermi_level_in_mid_gap_eV": 0.35, "growth_for_these_energies": {"favours_the_defect": "most", "chemical_potentials_from_elements_at_0_K_eV": {"Sm": -0.44, "Ca": -0.5}, "in_equilibrium_with": ["the phases into which the crystal would decompose, in its place", "solid CaF₂ from the Materials Project", "solid Ca₅Bi₃F (structure by analogy)", "solid Ca₅Bi₃ from the Materials Project", "solid Ca₃SmBi₃ (structure by analogy)"]}, "unpaired_electrons_outside_4f_shells": {"+1": 0, "0": 1}}, "ground_state": {"method": "r²SCAN+rVV10", "program": "our DFT code", "energy_above_hull_meV_per_atom": 18, "magnetic_order": "none"}, "notes_on_the_results": {"notes": ["Aligned by the mean electrostatic potential, HSE06's valence-band top lies 0.11 eV below r²SCAN+rVV10's, and its conduction-band bottom level with r²SCAN+rVV10's, whose gap is 1.45 eV with the supercell's settings. These values leave out spin–orbit coupling, which narrows the ground state's gap by 0.42 eV. Unless it is said below, a deep level stays put while those edges move, so its depth changes by that edge's shift.", "No negative state was found to be stable in the gap (though the crossing (0/−1) lies only 0.02 eV inside the conduction band).", "At a charge of +1, it has 1 F at 2.37 Å and 2 Bi at 3.11 to 3.23 Å, where Ca had 1 F at 2.30 Å and 2 Bi at 3.18 to 3.29 Å. At a charge of 0, with one unpaired electron and 53% of the atoms' spin on one Sm, it has 1 F at 2.41 Å and 3 Bi at 3.19 to 3.39 Å, where Ca had 1 F at 2.30 Å and 3 Bi at 3.18 to 3.52 Å.", "The competing phases have Sm only as trivalent, so a real phase with another valence could raise the defect's least cost. These energies put the crystal 18 meV per atom above its competing phases of other formulas, which is within the functional's error, so it is taken as level with them, which narrows the chemical potentials' range or fixes them.", "With the Fermi level at the valence-band top, the formation energy is 6.74 eV at a charge of −3. By these runs that charge is never stable, and in a larger cell the defect may not keep it.", "F₂ is taken as no richer than at 1000 K and 1 bar, and all else is at 0 K. With the Fermi level less than 0.43 eV above the valence-band top its energy is below zero, so it would form until it had pushed the Fermi level back.", "At a charge of −2, where it isn't stable, the last carriers may be the band's own, which only so small a cell holds near the defect. Only the nearest neighbours are listed, so longer bonds may be left out."]}, "run_times": {"this_property": ["Our DFT code, r²SCAN single point (16 atoms, 24 k-points): 14 s on 4 vCPUs (AMD EPYC).", "Our DFT code, r²SCAN single point (16 atoms, 90 k-points): 11 s on 16 vCPUs (AMD EPYC).", "Our DFT code, r²SCAN single point with band energies (16 atoms, 24 k-points, bands at 74 k-points): 17 s on 16 vCPUs (AMD EPYC).", "Our DFT code, r²SCAN single point with band energies, 3 runs (16 atoms): from 17 s (24 k-points, bands at 10 k-points) to 24 s (24 k-points, bands at 22 k-points) on 4 vCPUs (AMD EPYC), summing to 62 s.", "Our DFT code, HSE06 single point with band energies (16 atoms, 40 k-points, bands at 2 k-points): 2.1 min on 32 vCPUs (AMD EPYC).", "Our DFT code, r²SCAN DFPT Γ-point phonons, permittivity and Born charges with their ground state (16 atoms, 36 k-points, 100-point k-mesh for the density and further k-points of its own for the field's response): 2.0 min on 16 vCPUs (AMD EPYC).", "pydefect, finite-size charge corrections, 22 runs: 2 to 3 s each on 4 vCPUs (AMD EPYC), summing to 53 s.", "Its runs, timed or not, include those on the perfect crystal, and any on an element, but not those behind its hull of competing phases."]}}